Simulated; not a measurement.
{"formula": "Ag2CdSnSe2S2", "space_group": "Fmm2", "property": "self-trapping of a carrier as a small polaron", "of": {"carrier": "electron"}, "method": {"name": "r²SCAN+rVV10 supercell at one k-point, searched from several distortions in PBEsol, with the carrier's self-interaction avoided by taking its energy from an orbital of the distorted, neutral cell and its forces from a run with a twentieth of it, and corrected for the cell's size", "program": "VASP 6.6.1, with our DFT code for the permittivities, and pydefect 0.10.1 for the correction", "known_error": "In 34 cases in oxides and halides, of which only three were free holes, it agreed with measurement on whether a carrier traps itself."}, "notes": ["A starting distortion around a single atom was calculated for Sn, and for no other element.", "Only a few of the crystal's bonds and sites were distorted, so a trap elsewhere isn't ruled out.", "The values leave out spin–orbit coupling.", "The remaining notes are on the crystal's structure and ground state.", "r²SCAN+rVV10 puts Cu's and Ag's filled d levels too high, so such a compound's gap is typically 0.6 to 1.1 eV too narrow, and can close."], "structure": {"cell": {"a": 8.147, "b": 8.372, "c": 12.096}, "sites": [["Ag", "8b", 0.25, 0.25, 0], ["Cd", "4a", 0, 0, 0.2307], ["Sn", "4a", 0, 0, 0.7364], ["Se", "8c", 0, 0.2445, 0.8604], ["S", "8d", 0.2376, 0, 0.6143]], "relaxed_in": "r²SCAN+rVV10", "starting_structure": "a calculated one from the Open Quantum Materials Database"}, "values": {"trapping_energy_eV": 0.0}, "ground_state": {"method": "r²SCAN+rVV10", "program": "our DFT code", "energy_above_hull_meV_per_atom": 24, "magnetic_order": "none"}, "notes_on_the_results": {"notes": ["The supercell has 48 atoms, and its images lie 11.1 Å apart. In that cell, at one mean-value k-point, away from Γ, VASP relaxed one starting distortion with PBEsol, in which it never bound the electron, and then that one with r²SCAN+rVV10. In r²SCAN+rVV10, at that k-point, the undistorted cell's lowest empty orbital is 35% on Se, 23% on S, 22% on Sn, 14% on Ag and 7% on Cd, counting only what lies within spheres about the atoms, which would miss much of it if it is s-like.", "No self-trapped electron was found. Held on and around one Sn (one with 2 S and 2 Se neighbours), it costs 0.90 eV more than a free electron at the conduction-band bottom, and is on the verge of spreading out. So the trapping energy is given as 0. A large polaron, wider than the cell, isn't ruled out."]}, "run_times": {"this_property": ["Our DFT code, r²SCAN single point, 2 runs (8 atoms): 11 s (45 k-points) and 28 s (180 k-points) on 4 vCPUs (AMD EPYC).", "Our DFT code, r²SCAN single point with band energies, 3 runs (8 atoms, 128 k-points): from 12 s (bands at 4 k-points) to 45 s (bands at 110 k-points) on 4 vCPUs (AMD EPYC), summing to 77 s.", "Our DFT code, r²SCAN DFPT permittivity and Born charges with their ground state (8 atoms, 45 k-points): 8.3 min on 4 vCPUs (AMD EPYC).", "Our DFT code, r²SCAN DFPT Γ-point phonons with their ground state (8 atoms, 45 k-points): 12 min on 16 vCPUs (AMD EPYC).", "pydefect, finite-size charge corrections: 2 s on 4 vCPUs (AMD EPYC)."]}}